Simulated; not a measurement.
{"formula": "BeCl2", "space_group": "Ibam", "property": "large polarons", "method": {"name": "r²SCAN+rVV10, by Fröhlich's model and Feynman's solution of it, from the band masses, the Born charges and the vibrations at Γ, with the response to a field in r²SCAN", "program": "dft", "known_error": "In our tests on six simple semiconductors and halides, the electrons' coupling lay within 20% of the value that follows from measurements in five (listed by Devreese, arXiv:cond-mat/0004497) and was half of it in CuCl (whose measured phonon we took from memory), and holes, edges of d or f bands and compounds of Pb, Bi or Po weren't tested."}, "notes": ["Masses are in electron masses, at the polar phonons' energy from each band edge, and α is the Fröhlich coupling. The model leaves out short-range forces, which can trap a carrier whatever its α.", "Here k is in the reciprocal vectors of the cell that is given.", "The remaining notes are on the crystal's structure and ground state.", "A real form can lie above another if it is made at high pressure or temperature. DFT can also misrank two forms, as r²SCAN puts rutile above anatase, and hcp Co above bcc.", "The gap of a halide in r²SCAN+rVV10 is typically 25 to 35% too narrow, by our tests."], "caution": "The crystal's structure or ground state is in some doubt; see the notes after the results.", "values": {"electron_frohlich_coupling": 1.06, "electron_polaron_binding_meV": 83, "electron_polaron_mass_m_e": 0.76, "hole_frohlich_coupling": 2.63, "hole_polaron_binding_meV": 210, "hole_polaron_mass_m_e": 7.7, "mean_longitudinal_polar_phonon_meV": 77}, "structure": {"cell": {"a": 5.155, "b": 9.693, "c": 5.204}, "sites": [["Be", "4a", 0, 0, 0.25], ["Cl", "8j", 0.2129, 0.1135, 0]], "relaxed_in": "r²SCAN+rVV10", "starting_structure": "a measured one from the Crystallography Open Database"}, "ground_state": {"method": "r²SCAN+rVV10", "program": "dft", "energy_above_hull_meV_per_atom": 16, "magnetic_order": "none"}, "notes_on_the_results": {"notes": ["ε∞ is 2.61 and ε₀ is 3.62, and 1/ε∞ − 1/ε₀, as a mean over directions, is 0.102. The longitudinal polar modes that screen most lie between 67 and 81 meV.", "Electrons, at Γ: the conductivity mass is 0.63, and α uses ⟨√m⟩² = 0.62. Summed over the polar modes, α is 1.06, and with a mean phonon of 77 meV the length √(ħ/2mω) is 8.9 Å. The polaron is bound by 83.1 meV, and its mass is 0.76.", "Holes, at a point near k = (0.53, 0, 0): the conductivity mass is 3.8, and α uses ⟨√m⟩² = 4.1. Summed over the polar modes, α is 2.63, and with a mean phonon of 77 meV the length √(ħ/2mω) is 3.5 Å. The polaron is bound by 210 meV, and its mass is 7.7. With the band's anisotropy, the coupling adds to the polaron's mass, to first order, as α = 3.39 would in a round band. By direction and band, the masses run from about 2.0 to 19 or more, so one mass stands for them only roughly. So heavy a carrier, with so short a length, may really be a small polaron, which this model doesn't describe. The band is no ellipsoid, and by a rough estimate its warping could change the polaron's mass by a tenth to a fifth.", "Each band within 0.12 eV of an edge is calculated out to 0.4 Å⁻¹ from it, and interpolated smoothly between the calculated directions. The conductivity mass is from the carriers' mean squared speed in those bands, by Boltzmann's weights. Their kT is set to two fifths of the phonons' energy, so that a parabolic band's current would be carried at that energy.", "For the coupling and the range of masses, a band is taken as a parabola in each direction, which understates α and the polaron's mass where it flattens further out. Where it doesn't reach the phonons' energy, the parabola is fitted where it comes nearest to that, and is rough. In the coupling, a split-off band counts by its Boltzmann factor at 300 K, or is left out if it's over 0.04 eV away and flat in some direction. A polaron's mass is the conductivity mass times the factor that Feynman's whole solution gives for the ellipsoid that best fits its band.", "The remaining notes are on the crystal's structure and ground state.", "The crystal lies 16 meV per atom above another structure of this formula, a measured one (COD 1526854) in space group I4_1/acd."]}, "run_times": {"this_property": ["r²SCAN+rVV10 finite-difference Γ-point phonons with their ground state (6 atoms, 75 k-points): 9 s on 16 vCPUs (AMD EPYC).", "r²SCAN DFPT permittivity and Born charges with their ground state (6 atoms, 75 k-points, further k-points of its own for the field's response): 12 s on 4 vCPUs (AMD EPYC).", "r²SCAN+rVV10 single point with band energies, 2 runs (6 atoms, 75 k-points): 9 s (bands at 56 k-points) and 10 s (bands at 98 k-points) on 4 vCPUs (AMD EPYC).", "r²SCAN+rVV10 single point with band energies (6 atoms, 75 k-points, bands at 169 k-points): 19 s on 4 vCPUs (Intel Xeon).", "Together these used 5.7 vCPU-minutes."]}}